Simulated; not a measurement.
{"formula": "LaPd4Zn6", "space_group": "P-6m2", "property": "optical response and colour of a metal", "method": {"name": "r²SCAN", "program": "dft", "known_error": "In our tests on 21 metals, its reflectance near 633 nm missed the measured one by 4 percentage points in the median, but by 19 to 28 in copper, TiN and AuAl₂, and in an earlier test by 38 in VN."}, "notes": ["The spectrum is that of independent particles, without local fields or spin–orbit coupling. The free electrons' damping isn't calculated, but taken as 0.1 eV. The transitions between bands are smeared by 0.1 eV, and their lifetimes, which would smooth peaks and dips, are left out.", "A reflectance is a flat surface's at normal incidence, and the colour is that of its mirror reflection in daylight. They and ε are means over polarisations. The film is free-standing and has that mean ε, and the sunlight is AM1.5G. The sphere is far smaller than the wavelength, and a value for a range is a mean over photon energy.", "r²SCAN misplaces the f levels of La, so the transitions from or to them are unreliable.", "The lowest plasmon is taken as the first energy at which ε₁ rises through zero with an ε₂ under 2, or under 5 if that zero is sharp. The strongest peak of energy loss can lie far higher. Over 8 eV ε₁ often grazes zero, so the plasmon can be many eV wide, and another zero could have counted. Its energy hasn't been tested against measurement."], "structure": {"cell": {"a": 7.227, "c": 4.095}, "sites": [["La", "1a", 0, 0, 0], ["Pd", "1c", "1/3", "2/3", 0], ["Pd", "3k", 0.7986, 0.2014, 0.5], ["Zn", "3j", 0.5373, 0.4627, 0], ["Zn", "3k", 0.2055, 0.7945, 0.5]], "relaxed_in": "r²SCAN", "starting_structure": "a calculated one from the Alexandria database"}, "values": {"unscreened_plasma_energy_of_free_electrons_eV": 4.56, "least_unscreened_plasma_energy_over_polarisations_eV": 3.64, "polarisation_of_plasmon_and_onset": "along c", "lowest_plasmon_eV": 11.61, "interband_onset_eV": null, "reflectance_percent": {"450 nm": 55, "550 nm": 74, "633 nm": 81, "650 nm": 81}, "permittivity_at_633_nm": {"ε1": -18, "ε2": 9.7}, "interband_ε2": {"0.5 eV": 146, "0.75 eV": 100, "1 eV": 63, "1.25 eV": 36, "1.5 eV": 20, "2 eV": 8.8, "3 eV": 7.2, "5 eV": 5.0}, "plasmonic_quality_−ε1/ε2_at_633_nm": 1.8, "colour_CIELAB": {"L*": 89, "a*": 0, "b*": 16, "C*": 16}, "sunlight_absorbed_by_an_opaque_piece_percent": 24, "daylight_through_a_10_nm_film_percent": 39, "width_of_hyperbolic_range_eV": 0.0, "absorption_of_a_small_sphere_in_water_um2_per_um3": {"400 to 700 nm": 26, "700 to 1350 nm": 2.2}, "mean_interband_ε2_from_800_to_2500_nm": 69}, "ground_state": {"method": "r²SCAN", "program": "dft", "energy_above_hull_meV_per_atom": 82, "magnetic_order": "none"}, "notes_on_the_results": {"notes": ["The free electrons' plasma energy is 4.56 eV (3.6 across c and 6.0 along c). The plasmon is given for light polarised along c, where the crystal conducts best. That polarisation's ε₁ first rises through zero at 6.75 eV, but with an ε₂ of 3.4 that is too damped to count as a plasmon. With such a loss a zero counts only if its width is under a fifth of its energy, and this one's width is 4.03 eV. The lowest zero that is sharp, or has little loss, is the plasmon at 11.61 eV.", "For light polarised along c, the ε₂ of the transitions between bands is already over 1 at 0.3 eV, the lowest energy that is looked at, so no onset is given. A clear window, in which it stays under 1 just above the plasmon, is looked for only where the plasmon lies under 5 eV.", "At 633 nm, depending on the polarisation, it reflects 79% across c and 85% along c, a contrast of 6 points.", "The absorption of a small sphere of it in water has no strong, clear peak between 0.5 and 5 eV, but rises to 96 μm² per μm³ by 5 eV. The sphere's plasmon needs ε₁ near −3.5 and a small ε₂.", "From 7.25 eV to 7.48 eV, ε₁ is negative for one polarisation and positive for another, and that is the widest of several such stretches. But to count as hyperbolic it has to be larger in size than ε₂ in both, and no such range is 0.05 eV wide. Within that stretch it comes nearest at 7.36 eV, where ε is −0.60 + 3.7i across c and 0.12 + 3.7i along c."]}, "run_times": {"this_property": ["r²SCAN single point with independent-particle optics (11 atoms, 396 k-points, 168 bands, k·p interpolation between the k-points): 1.9 min on 4 vCPUs (Intel Xeon)."]}}